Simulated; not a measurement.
{"material": "GaAs/ZnSe on GaAs(110)", "family": "junctions between semiconductors of different families", "design": {"substrate": "GaAs", "face": "110", "first": "GaAs", "second": "ZnSe"}, "junction": "GaAs/ZnSe on GaAs(110)", "substrate": "GaAs", "face": "110", "method": "VASP. Each layer is strained to the substrate's lattice and relaxed in r²SCAN+rVV10. Its band edges are HSE06's, plus the shift that spin–orbit coupling gives the valence edge in r²SCAN. A superlattice of the two, relaxed in r²SCAN, lines them up. An alloy's conduction edge is the centre of its lowest unfolded valley.", "check_against_measurements": {"summary": "Against 14 measured junctions between families, the barrier for holes missed by 0.38 eV on average and by up to 0.75. Ten have germanium or its tin alloy as one side, six of them from one laboratory, and all ten steps came out too large in size. Only two join a III–V to a II–VI, and both came out about 0.2 eV too small. The other two, with silicon and copper chloride, came out 0.6 eV too small, and silicon-rich layers were left out of these rules after that was seen. Ten were measured on (001), where the offset depends on the interface's make-up, and all were calculated on (110). Barriers for electrons missed by 0.34 on average, their changes were no better than predicting none, and the gaps weren't scored.", "properties": {"barrier for holes": {"bar": "missed, with values 0.38 eV off on average against a bar of 0.34, though its error in a change is 0.17 where predicting no change has 0.49", "least_change_taken_as_resolved": "0.65 eV"}}, "failed": {"barrier for electrons": "an error in a change of 0.34 eV, against a bar of 0.17 and 0.33 for predicting no change"}}, "limits": "The atoms are at rest and the interfaces abrupt. Each layer is taken as coherent and uniform, whether or not it could be grown so. This method's gaps are mostly too small, by up to about 0.3 eV in cubic III–V compounds, 0.5 in cubic II–VI ones and 0.9 in ZnO, so it can close a narrow gap that is really open. Real interfaces between families mix and dope each other, which is left out.", "definition": "A barrier is the step in energy that a carrier meets in passing from the first layer into the second, as the mean of the superlattice's two interfaces. For electrons it is the second layer's conduction edge less the first's, and for holes the first layer's valence edge less the second's.", "barriers_eV": {"HSE06": {"electrons": 0.068, "holes": 0.96}, "HSE06 with spin–orbit coupling": {"electrons": 0.068, "holes": 0.945}}, "alignment_as_calculated": "of type I, with both carriers in the first layer, though its smaller barrier is near enough to zero for the method's error to change the type", "first_layer": {"material": "GaAs", "cell": "four atoms", "unstrained_a_by_Vegards_law_A": 5.651, "mean_strain_in_plane_percent": 0.0, "strain_along_growth_axis_percent": -0.0, "mean_tensile_stress_in_plane_GPa": -0.0, "mean_bond_lengths_A": {"Ga–As": 2.447}, "band_gap_eV": {"HSE06": 1.412, "HSE06 with spin–orbit coupling": 1.304}, "HSE06_valleys_above_conduction_edge_eV": {"Γ": [-0.0], "L": [0.35, 0.35, 0.35, 0.35], "Δ": [0.62, 0.62, 0.62], "X": [0.65, 0.65, 0.65]}, "r2SCAN_splitting_of_top_two_valence_bands_eV": 0.0, "structure_before_relaxing": {"cell_A": [[3.996, 0.0, 0.0], [0.0, 5.651, 0.0], [0.0, 0.0, 3.996]], "symbols": ["Ga", "As", "Ga", "As"], "positions_A": [[0.0, 0.0, 0.999], [0.0, 1.413, 2.997], [1.998, 2.826, 2.997], [1.998, 4.238, 0.999]]}, "structure_after_relaxing": {"cell_A": [[3.996, 0.0, 0.0], [0.0, 5.651, 0.0], [0.0, 0.0, 3.996]], "symbols": ["Ga", "As", "Ga", "As"], "positions_A": [[0.0, 0.0, 0.999], [0.0, 1.413, 2.997], [1.998, 2.826, 2.997], [1.998, 4.238, 0.999]]}}, "second_layer": {"material": "ZnSe", "cell": "four atoms", "unstrained_a_by_Vegards_law_A": 5.647, "mean_strain_in_plane_percent": 0.07, "strain_along_growth_axis_percent": -0.04, "mean_tensile_stress_in_plane_GPa": 0.1, "mean_bond_lengths_A": {"Zn–Se": 2.446}, "band_gap_eV": {"HSE06": 2.44, "HSE06 with spin–orbit coupling": 2.318}, "HSE06_valleys_above_conduction_edge_eV": {"Γ": [-0.0], "L": [1.22, 1.22, 1.23, 1.23], "X": [1.39, 1.39, 1.39], "Δ": [1.51, 1.51, 1.51]}, "r2SCAN_splitting_of_top_two_valence_bands_eV": 0.003, "structure_before_relaxing": {"cell_A": [[3.996, 0.0, 0.0], [0.0, 5.651, 0.0], [0.0, 0.0, 3.991]], "symbols": ["Zn", "Se", "Zn", "Se"], "positions_A": [[0.0, 0.0, 0.998], [0.0, 1.413, 2.994], [1.998, 2.826, 2.994], [1.998, 4.238, 0.998]]}, "structure_after_relaxing": {"cell_A": [[3.996, 0.0, 0.0], [0.0, 5.651, 0.0], [0.0, 0.0, 3.991]], "symbols": ["Zn", "Se", "Zn", "Se"], "positions_A": [[0.0, 0.0, 0.998], [0.0, 1.413, 2.994], [1.998, 2.826, 2.994], [1.998, 4.238, 0.998]]}}, "superlattice_before_relaxing": {"cell_A": [[3.996, 0.0, 0.0], [0.0, 5.651, 0.0], [0.0, 0.0, 31.949]], "symbols": ["Ga", "As", "Ga", "As", "Ga", "As", "Ga", "As", "Ga", "As", "Ga", "As", "Ga", "As", "Ga", "As", "Zn", "Se", "Zn", "Se", "Zn", "Se", "Zn", "Se", "Zn", "Se", "Zn", "Se", "Zn", "Se", "Zn", "Se"], "positions_A": [[0.0, 0.0, 0.999], [0.0, 1.413, 2.997], [1.998, 2.826, 2.997], [1.998, 4.238, 0.999], [0.0, 0.0, 4.995], [0.0, 1.413, 6.993], [1.998, 2.826, 6.993], [1.998, 4.238, 4.995], [0.0, 0.0, 8.991], [0.0, 1.413, 10.989], [1.998, 2.826, 10.989], [1.998, 4.238, 8.991], [0.0, 0.0, 12.987], [0.0, 1.413, 14.984], [1.998, 2.826, 14.984], [1.998, 4.238, 12.987], [0.0, 0.0, 16.981], [0.0, 1.413, 18.977], [1.998, 2.826, 18.977], [1.998, 4.238, 16.981], [0.0, 0.0, 20.973], [0.0, 1.413, 22.968], [1.998, 2.826, 22.968], [1.998, 4.238, 20.973], [0.0, 0.0, 24.964], [0.0, 1.413, 26.96], [1.998, 2.826, 26.96], [1.998, 4.238, 24.964], [0.0, 0.0, 28.955], [0.0, 1.413, 30.951], [1.998, 2.826, 30.951], [1.998, 4.238, 28.955]]}, "superlattice_after_relaxing": {"cell_A": [[3.996, 0.0, 0.0], [0.0, 5.651, 0.0], [0.0, 0.0, 31.949]], "symbols": ["Ga", "As", "Ga", "As", "Ga", "As", "Ga", "As", "Ga", "As", "Ga", "As", "Ga", "As", "Ga", "As", "Zn", "Se", "Zn", "Se", "Zn", "Se", "Zn", "Se", "Zn", "Se", "Zn", "Se", "Zn", "Se", "Zn", "Se"], "positions_A": [[0.0, -0.003, 1.076], [0.0, 1.494, 3.001], [1.998, 2.908, 3.005], [1.998, 4.27, 0.987], [0.0, 0.072, 4.995], [0.0, 1.486, 6.992], [1.998, 2.897, 7.002], [1.998, 4.31, 5.007], [0.0, 0.072, 8.987], [-0.0, 1.485, 10.982], [1.998, 2.898, 10.993], [1.998, 4.312, 8.996], [-0.0, 0.084, 12.984], [-0.0, 1.446, 14.999], [1.998, 2.824, 14.909], [1.998, 4.321, 12.985], [-0.0, -0.001, 16.922], [-0.0, 1.338, 18.98], [1.998, 2.745, 18.968], [1.998, 4.194, 16.981], [-0.0, -0.071, 20.972], [-0.0, 1.343, 22.968], [1.998, 2.756, 22.959], [1.998, 4.168, 20.96], [-0.0, -0.069, 24.966], [0.0, 1.341, 26.967], [1.998, 2.755, 26.955], [1.998, 4.168, 24.957], [0.0, -0.081, 28.959], [0.0, 1.366, 30.95], [1.998, 2.824, 31.01], [1.998, 4.162, 28.949]]}, "run_times": ["r²SCAN+rVV10 relaxation of a strained layer in VASP, 2 runs (4 atoms): 31 to 47 s each on 16 vCPUs (AMD EPYC).", "r²SCAN and HSE06 levels of a strained layer in VASP, 2 runs (4 atoms): 118 to 163 s each on 16 vCPUs (AMD EPYC).", "r²SCAN levels of a strained layer, without and with spin–orbit coupling, in VASP, 2 runs (4 atoms): 30 to 51 s each on 16 vCPUs (AMD EPYC).", "r²SCAN relaxation of the superlattice in VASP (32 atoms): 1,019 s on 16 vCPUs (AMD EPYC)."]}